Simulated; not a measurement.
{"formula": "CsYbS2", "space_group": "R-3m", "property": "Bader charges", "method": {"name": "r²SCAN+rVV10, with Bader's analysis of the density", "program": "our DFT code", "known_error": "In our tests on over 100 crystals, our DFT code's and VASP's mean charges of an element differed by 0.01 e in the median, and by about 0.3 e at most, in perchlorates, where our DFT code's match a calculation with all the electrons."}, "notes": ["A Bader charge is not an oxidation state: in a salt it's usually smaller, and in an alloy it also counts how the atoms share the space.", "Our own script averages the atoms' charges, and gives any maximum of the density on a bond between two like atoms of a non-metal or metalloid to those atoms.", "Electrons between the atoms, as in an electride, count as an atom's unless the density has a maximum there.", "The values leave out spin–orbit coupling.", "The remaining notes are on the crystal's structure and ground state.", "r²SCAN binds trivalent Yb too weakly, by about 0.6 eV for each Yb atom beyond its usual error, and divalent YbCl₂ by 0.4, in our tests against measurement. It also puts Yb's filled 4f levels too high, which narrows the gap of a compound of divalent Yb or closes it.", "r²SCAN+rVV10 can give a metal moments that are too large, or that the real one lacks, and can choose the wrong order."], "caution": "The crystal's structure or ground state is in some doubt; see the notes after the results.", "values": {"mean_charges_e": {"Cs": 0.78, "Yb": 1.88, "S": -1.33}, "mean_basin_volumes_Å3": {"Cs": 34.6, "Yb": 14.7, "S": 31.3}}, "structure": {"cell": {"a": 4.036, "c": 23.775}, "sites": [["Cs", "3a", 0, 0, 0], ["Yb", "3b", 0, 0, 0.5], ["S", "6c", 0, 0, 0.2262]], "relaxed_in": "r²SCAN+rVV10", "starting_structure": "a calculated one from the Materials Project"}, "ground_state": {"method": "r²SCAN+rVV10", "program": "our DFT code", "energy_above_hull_meV_per_atom": 0, "magnetic_order": "antiferromagnetic"}, "notes_on_the_results": {"notes": ["The remaining notes are on the crystal's structure and ground state.", "With an open 4f shell on Yb, the crystal may really have a gap: in our tests r²SCAN left none in NaYbS₂, to which HSE06 gave 2.2 eV."]}, "run_times": {"this_property": ["Our DFT code, r²SCAN+rVV10 single point with Bader charges (8 atoms, 1,568 k-points, spin-polarised): 1.8 min on 16 vCPUs (AMD EPYC)."]}}